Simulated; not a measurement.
{"formula": "Na4CuPoO6", "space_group": "C2/c", "property": "relaxed structure and formation energy", "method": {"name": "r²SCAN", "program": "our DFT code", "known_error": "On oxides and halides in our tests, it missed measured formation enthalpies by 0.07 eV per atom and volumes by 1% on average."}, "notes": ["A learned potential took the relaxation's first steps, and DFT finished it. No distortion of lower symmetry was looked for, except any that an order of spins or orbitals brings, so the crystal may be unstable against one.", "The values with spin–orbit coupling rest on a further run, with no atom moved and the spins started along c. All the others leave it out. In our tests on six compounds, our DFT code and VASP differed by 0.01 eV per atom on average in the coupling's effect on the formation energy.", "The hull is built from a list of measured and predicted phases of these elements, in the same method. Most of those were relaxed by a learned potential and then loosely by DFT, which in a few left the potential's cell as it was.", "In our tests the cohesive energies of 22 transition metals missed by 0.4 eV per atom on average, and a compound carries its elements' errors in proportion.", "Without spin–orbit coupling, which lowers free atoms of Tl, Pb, Bi and Po, the cohesive energy is too high.", "The density takes Po's mass number as 209.", "A label such as Na1 counts that element's sites, in the structure's order.", "The formation energy is relative to bcc Na, fcc Cu, simple cubic Po and O₂ molecules.", "Our list of phases has no other structure of this formula, so none was compared.", "Nearly all the compounds of Po from which the hull is built are copies of like elements' compounds, so a missing competing phase is likelier than usual.", "Polonium has no stable isotope, so this crystal is radioactive.", "Its gap is called direct or indirect in the zone of the magnetic cell, which is twice as large as the crystal's primitive cell and folds its bands.", "r²SCAN can choose the wrong magnetic order, or give one to a crystal that really has none."], "caution": "Some of these results are doubtful; see the notes after them.", "structure": {"cell": {"a": 5.727, "b": 10.026, "c": 10.642, "beta": 104.03}, "sites": [["Na", "4e", 0, 0.2264, 0.25], ["Na", "4e", 0, 0.5667, 0.25], ["Na", "8f", 0.2436, 0.4132, 0.5009], ["Cu", "4c", 0.25, 0.25, 0], ["Po", "4e", 0, 0.8972, 0.25], ["O", "8f", 0.0713, 0.2496, 0.622], ["O", "8f", 0.114, 0.0393, 0.1464], ["O", "8f", 0.1613, 0.379, 0.1211]], "relaxed_in": "r²SCAN", "before_relaxation": {"source": "a guess, made by putting other elements into another crystal's structure, with its cell estimated from like compounds, by learned potentials and a fit to DFT's volumes", "space_group": "C2/c", "cell": {"a": 5.718, "b": 10.054, "c": 10.662, "beta": 104.18}, "sites": [["Na", "4e", 0, 0.2234, 0.25], ["Na", "4e", 0, 0.568, 0.25], ["Na", "8f", 0.245, 0.4132, 0.5007], ["Cu", "4c", 0.25, 0.25, 0], ["Po", "4e", 0, 0.8966, 0.25], ["O", "8f", 0.0661, 0.2519, 0.6181], ["O", "8f", 0.1161, 0.0394, 0.1463], ["O", "8f", 0.1588, 0.3747, 0.1184]]}}, "values": {"formation_energy_eV_per_atom": -1.39, "energy_above_hull_meV_per_atom": 0, "cohesive_energy_eV_per_atom": 3.67, "band_gap_eV": 1.02, "gap_is_direct": true, "least_direct_gap_eV": 1.02, "density_g_per_cm3": 5.16, "volume_Å3_per_atom": 12.35, "magnetic_order": "antiferromagnetic", "kind_of_order_is_decided_in_this_method": true, "net_moment_μB_per_formula_unit": 0.0, "formation_energy_with_spin_orbit_eV_per_atom": -1.332, "band_gap_with_spin_orbit_eV": 1.04, "dimensions_of_bonding": 3, "is_polar": false, "nearest_neighbours_Å": {"Cu–O": 1.98, "Po–O": 2.01, "Na–O": 2.23}, "neighbours": {"Na1, Na2 and Na3": "6 O at 2.23 to 2.63 Å [NaO₆ octahedron, uneven bonds, angles 74 to 102°]", "Cu": "6 O (4 at 1.98 and 2 at 2.84 Å) [CuO₄ square, angles 85 to 95°]", "Po": "6 O (2 at 2.01, 2 at 2.09 and 2 at 2.11 Å) [PoO₆ octahedron, angles 79 to 94°]", "O1 and O3": "1 Cu at 1.98 Å, 1 Po at 2.09 to 2.11 Å (Cu–O–Po 97 to 98°) and 4 Na at 2.38 to 2.63 Å", "O2": "1 Po at 2.01 Å, 4 Na (1 at 2.23, 1 at 2.31 and 2 at 2.35 Å) and 1 Cu at 2.84 Å"}, "shortest_distances_of_other_pairs_Å": {"Na–Na": 3.04, "Cu–Po": 3.08, "Na–Cu": 3.26, "Na–Po": 3.3}, "lowest_mixture_of_other_formulas": [{"formula": "Na4PoO5", "space_group": "P-1", "share_of_atoms": 0.417, "formation_energy_eV_per_atom": -1.5, "structure_is_by_analogy": true}, {"formula": "NaCuO2", "space_group": "C2/m", "share_of_atoms": 0.333, "formation_energy_eV_per_atom": -1.158, "structure_is_from": "the Materials Project"}, {"formula": "Na2PoO3", "space_group": "P2_1/c", "share_of_atoms": 0.25, "formation_energy_eV_per_atom": -1.515, "structure_is_by_analogy": true}], "energy_above_that_mixture_meV_per_atom": 0}, "notes_on_the_results": {"notes": ["Through their 6 O, Na1 and Na2 each share edges with 7 Na, 2 Cu and 3 Po, and corners with 4 Na (Na–O–Na 158 to 164°) and 2 Cu. Through its 6 O, Na3 shares edges with 7 Na, 3 Cu and 2 Po, and corners with 4 Na (Na–O–Na 158 to 164°) and 2 Po. Through its 6 O, Cu shares edges with 10 Na and 2 Po, and corners with 4 Na and 2 Po. Through its 6 O, Po shares edges with 10 Na and 2 Cu, and corners with 4 Na and 2 Cu.", "The relaxed crystal is itself among the listed phases, one built by analogy with a form of Na₄CuTeO₆.", "Without a U, the gap in r²SCAN of a compound with moments on an open d shell can be several times too narrow."]}, "run_times": {"relaxation_and_ground_state": ["The learned potential PET-MAD, first guess at the structure, which DFT may not use (24 atoms): 24 s on 4 vCPUs (Intel Xeon).", "Our DFT code, r²SCAN single point, 17 runs (spin-polarised): from 15 s (24 atoms, 45 k-points, light settings) to 2.4 min (48 atoms, 72 k-points) on 16 vCPUs, summing to 11 min.", "Our DFT code, r²SCAN single point (24 atoms, 45 k-points, light settings): 26 s on 4 vCPUs (Intel Xeon).", "Our DFT code, r²SCAN relaxation (24 atoms, 75 k-points, spin-polarised, 10 steps): 4.9 min on 16 vCPUs (Intel Xeon).", "Our DFT code, r²SCAN single point with band energies, 3 runs (48 atoms, spin-polarised): from 53 s (12 k-points, bands at 12 k-points) to 3.4 min (72 k-points, bands at 57 k-points) on 16 vCPUs (Intel Xeon), summing to 6.7 min.", "Our DFT code, r²SCAN+SOC single point with band energies (48 atoms, 12 k-points, bands at 12 k-points): 12 min on 16 vCPUs (Intel Xeon).", "Together these used 9.4 vCPU-hours."]}}